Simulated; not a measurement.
{"formula": "Fr2Pd3Po4", "space_group": "Fmmm", "property": "Bader charges", "method": {"name": "r²SCAN+rVV10, with Bader's analysis of the density", "program": "our DFT code", "known_error": "In our tests on over 100 crystals, our DFT code's and VASP's mean charges of an element differed by 0.01 e in the median, and by about 0.3 e at most, in perchlorates, where our DFT code's match a calculation with all the electrons."}, "notes": ["A Bader charge is not an oxidation state: in a salt it's usually smaller, and in an alloy it also counts how the atoms share the space.", "Our own script averages the atoms' charges, and gives any maximum of the density on a bond between two like atoms of a non-metal or metalloid to those atoms.", "The values leave out spin–orbit coupling.", "The remaining notes are on the crystal's structure and ground state.", "Nearly all the compounds of Fr and Po from which the hull is built are copies of like elements' compounds, so a missing competing phase is likelier than usual.", "The ground state's two gaps alone don't show whether spin–orbit coupling has inverted the bands.", "Without spin–orbit coupling, the gap in r²SCAN+rVV10 of a compound of Pb, Bi or Po can be far wider than the real one, as it is in PbTe and Bi₂Te₃.", "With spin–orbit coupling a gap in r²SCAN+rVV10 is usually too narrow, unless the bands are inverted, so it needn't be nearer the real one than the gap without."], "values": {"mean_charges_e": {"Fr": 0.75, "Pd": -0.29, "Po": -0.16}, "mean_basin_volumes_Å3": {"Fr": 42.3, "Pd": 23.7, "Po": 40.2}}, "structure": {"cell": {"a": 7.058, "b": 12.27, "c": 14.611}, "sites": [["Fr", "8i", 0, 0, 0.361], ["Pd", "4a", 0, 0, 0], ["Pd", "8e", 0.25, 0.25, 0], ["Po", "16m", 0, 0.1673, 0.1228]], "relaxed_in": "r²SCAN+rVV10", "starting_structure": "a guess, made by putting other elements into another crystal's structure, with its cell estimated from like compounds, by learned potentials and a fit to DFT's volumes"}, "ground_state": {"method": "r²SCAN+rVV10", "program": "our DFT code", "energy_above_hull_meV_per_atom": 0, "magnetic_order": "none"}, "run_times": {"this_property": ["Our DFT code, r²SCAN+rVV10 single point with Bader charges (9 atoms, 144 k-points): 77 s on 4 vCPUs (Intel Xeon)."]}}